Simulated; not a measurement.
{"formula": "LiZnNbO4", "space_group": "P4_322", "property": "relaxed structure and formation energy", "method": {"name": "r²SCAN", "program": "dft", "known_error": "On oxides and halides in our tests, it missed measured formation enthalpies by 0.07 eV per atom and volumes by 1% on average. Its competing phases and elements may have used any of our builds. Put on one zero, their energies agreed within 0.13 meV per atom in nine of ten, but about one magnetic run in fifty ended in another state."}, "notes": ["A learned potential took the relaxation's first steps, and DFT finished it. No distortion of lower symmetry was looked for, except any that an order of spins or orbitals brings, so the crystal may be unstable against one.", "The hull is built from a list of measured and predicted phases of these elements, in the same method. Most of those were relaxed by a learned potential and then loosely by DFT, which in a few left the potential's cell as it was.", "In our tests the cohesive energies of 22 transition metals missed by 0.4 eV per atom on average, and a compound carries its elements' errors in proportion.", "A label such as O1 counts that element's sites, in the structure's order.", "The formation energy is relative to bcc Li, hcp Zn, bcc Nb and O₂ molecules.", "Our list of phases has no other structure of this formula, so none was compared.", "In a wide-gap oxide of Ti, V, Nb, Ta, Mo or W, the gap in r²SCAN is typically 0 to 15% below the measured edge of absorption, by our tests."], "values": {"formation_energy_eV_per_atom": -2.466, "energy_above_hull_meV_per_atom": 0, "cohesive_energy_eV_per_atom": 5.44, "band_gap_eV": 3.43, "gap_is_direct": false, "least_direct_gap_eV": 3.57, "density_g_per_cm3": 4.94, "volume_Å3_per_atom": 11.01, "magnetic_order": "none", "dimensions_of_bonding": 3, "is_polar": false, "nearest_neighbours_Å": {"Nb–O": 1.87, "Zn–O": 1.96, "Li–O": 2.0}, "neighbours": {"Li": "6 O (2 at 2.00, 2 at 2.14 and 2 at 2.29 Å) [LiO₆ octahedron, uneven bonds, angles 79 to 106°]", "Zn": "4 O (2 at 1.96 and 2 at 1.97 Å) [ZnO₄ tetrahedron]", "Nb": "6 O (2 at 1.87, 2 at 1.99 and 2 at 2.17 Å) [NbO₆ octahedron, uneven bonds, angles 77 to 101°]", "O1": "1 Nb at 1.87 Å, 1 Zn at 1.96 Å and 2 Li at 2.00 and 2.14 Å", "O2": "1 Zn at 1.97 Å, 2 Nb at 1.99 and 2.17 Å and 1 Li at 2.29 Å"}, "shortest_distances_of_other_pairs_Å": {"Li–Li": 2.79, "Li–Nb": 3.0, "Nb–Nb": 3.23, "Zn–Nb": 3.38, "Li–Zn": 3.44, "Zn–Zn": 3.6}, "lowest_mixture_of_other_formulas": [{"formula": "LiNbO3", "space_group": "R3c", "share_of_atoms": 0.714, "formation_energy_eV_per_atom": -2.797, "structure_is_from": "the Materials Project"}, {"formula": "ZnO", "space_group": "P6_3mc", "share_of_atoms": 0.286, "formation_energy_eV_per_atom": -1.636, "structure_is_from": "the Materials Project"}], "energy_above_that_mixture_meV_per_atom": 0}, "measured": ["Measured at an unlisted temperature: a = 6.080 Å and c = 8.399 Å (Marin et al., Journal of Solid State Chemistry 113, 413, 1994; COD 1544336). The relaxed volume is 0.7% smaller. In the measured cell, the relaxed fractional coordinates put every atom within 0.07 Å of its measured place.", "The measured static permittivity is about 14.6, by microwave resonance, on a dense ceramic (Pang and Zhou, Materials Letters, 2010).", "Measured: volume 11.07 Å³/atom (293 K, diffraction).", "Measured: volume 11.09 Å³/atom (diffraction)."], "structure": {"cell": {"a": 6.075, "c": 8.356}, "sites": [["Li", "4a", 0, 0.2153, 0], ["Zn", "4c", 0.2589, 0.2589, 0.625], ["Nb", "4b", 0.5, 0.2128, 0], ["O", "8d", 0.0163, 0.2631, 0.2529], ["O", "8d", 0.2657, 0.4816, 0.0159]], "relaxed_in": "r²SCAN", "before_relaxation": {"source": "a measured one from the Crystallography Open Database", "space_group": "P4_322", "cell": {"a": 6.08, "c": 8.399}, "sites": [["Li", "4a", 0, 0.2254, 0], ["Zn", "4c", 0.2619, 0.2619, 0.625], ["Nb", "4b", 0.5, 0.2156, 0], ["O", "8d", 0.0186, 0.2637, 0.2549], ["O", "8d", 0.2679, 0.4794, 0.0172]]}}, "notes_on_the_results": {"notes": ["Through its 6 O, Li shares edges with 2 Li and 4 Nb, and corners with 6 Zn. Through its 4 O, Zn shares corners with 6 Li and 6 Nb. Through its 6 O, Nb shares edges with 4 Li and 2 Nb, and corners with 6 Zn.", "The relaxed crystal is itself among the listed phases, one from the Materials Project, and the Materials Project or the COD lists a sample in its space group.", "No moments survive from a start with parallel spins.", "The band gap is indirect, from M to Γ. The least direct gap lies at Γ."]}, "run_times": {"relaxation_and_ground_state": ["The learned potential PET-MAD, first guess at the structure, which DFT may not use (28 atoms): 12 s on 4 vCPUs (Intel Xeon).", "r²SCAN single point, 2 runs (28 atoms): 16 s (36 k-points, spin-polarised) and 20 s (150 k-points) on 4 vCPUs (AMD EPYC).", "r²SCAN relaxation (28 atoms, 36 k-points, 7 steps): 8 s on 16 vCPUs (AMD EPYC).", "r²SCAN single point with band energies, 2 runs (28 atoms, 36 k-points): 6 s (bands at 22 k-points) and 25 s (bands at 65 k-points) on 16 vCPUs.", "r²SCAN single point with band energies (28 atoms, 36 k-points, bands at 12 k-points): 19 s on 4 vCPUs (AMD EPYC).", "Together these used 15 vCPU-minutes."]}}